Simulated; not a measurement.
{"formula": "Ca2Al(OH)6Br·2H2O", "space_group": "P-1", "property": "relaxed structure and formation energy", "method": {"name": "r²SCAN+rVV10", "program": "dft", "known_error": "On layered crystals in our tests, it missed measured formation enthalpies by 0.08 eV per atom and volumes by 1.9% on average. Its competing phases and elements may have used any of our builds. Put on one zero, their energies agreed within 0.13 meV per atom in nine of ten, but about one magnetic run in fifty ended in another state."}, "notes": ["A learned potential took the relaxation's first steps, and DFT finished it. No distortion of lower symmetry was looked for, except any that an order of spins or orbitals brings, so the crystal may be unstable against one.", "The hull is built from a list of measured and predicted phases of these elements, in the same method. Most of those were relaxed by a learned potential and then loosely by DFT, which in a few left the potential's cell as it was.", "The formation energy leaves out zero-point energy, which matters with so much hydrogen.", "A label such as O1 counts that element's sites, in the structure's order.", "The gap in r²SCAN+rVV10 is typically 20 to 30% too narrow, by our tests."], "structure": {"cell": {"a": 5.677, "b": 5.712, "c": 8.576, "alpha": 73.57, "beta": 71.06, "gamma": 60.45}, "sites": [["Ca", "2i", 0.3068, 0.3159, 0.0729], ["Al", "1a", 0, 0, 0], ["O", "2i", 0.1041, 0.7221, 0.876], ["O", "2i", 0.194, 0.2256, 0.3776], ["O", "2i", 0.2618, 0.7201, 0.1255], ["O", "2i", 0.2989, 0.0877, 0.8757], ["H", "2i", 0.0001, 0.7166, 0.5656], ["H", "2i", 0.2222, 0.7178, 0.7659], ["H", "2i", 0.26, 0.7431, 0.2329], ["H", "2i", 0.2754, 0.2801, 0.4363], ["H", "2i", 0.3031, 0.1859, 0.7641], ["Br", "1h", 0.5, 0.5, 0.5]], "relaxed_in": "r²SCAN+rVV10", "before_relaxation": {"source": "a calculated one from the Alexandria database", "space_group": "P-1", "cell": {"a": 5.77, "b": 5.823, "c": 8.918, "alpha": 75.68, "beta": 71.3, "gamma": 60.39}, "sites": [["Ca", "2i", 0.3053, 0.3215, 0.0686], ["Al", "1a", 0, 0, 0], ["O", "2i", 0.1027, 0.7164, 0.8806], ["O", "2i", 0.1916, 0.2516, 0.3634], ["O", "2i", 0.2575, 0.7266, 0.1202], ["O", "2i", 0.3028, 0.0752, 0.8811], ["H", "2i", 0.0007, 0.6961, 0.5785], ["H", "2i", 0.2191, 0.7048, 0.7731], ["H", "2i", 0.2474, 0.7523, 0.2262], ["H", "2i", 0.2738, 0.3031, 0.4222], ["H", "2i", 0.3136, 0.1569, 0.7715], ["Br", "1h", 0.5, 0.5, 0.5]]}}, "values": {"formation_energy_eV_per_atom": -1.786, "energy_above_hull_meV_per_atom": 0, "cohesive_energy_eV_per_atom": 4.32, "band_gap_eV": 4.92, "gap_is_direct": true, "least_direct_gap_eV": 4.92, "density_g_per_cm3": 2.39, "volume_Å3_per_atom": 10.28, "magnetic_order": "none", "dimensions_of_bonding": 2, "is_polar": false, "nearest_neighbours_Å": {"O–H": 0.96, "Al–O": 1.9, "Ca–O": 2.34, "H–Br": 2.41}, "neighbours": {"Ca": "7 O at 2.34 to 2.45 Å", "Al": "6 O (2 at 1.90 and 4 at 1.91 Å) [AlO₆ octahedron, angles 85 to 95°]", "O1, O3 and O4": "1 H at 0.96 Å, 1 Al at 1.90 to 1.91 Å and 2 Ca at 2.34 to 2.44 Å", "O2": "2 H at 0.97 Å (107° apart) and 1 Ca at 2.45 Å", "H1 and H4": "1 O at 0.97 Å, facing 1 Br at 2.41 to 2.43 Å (O–H···Br 162 to 164°)", "H2 and H3": "1 O at 0.96 Å, facing 1 Br at 2.56 to 2.72 Å (O–H···Br 145 to 152°)", "H5": "1 O at 0.96 Å, facing 1 Br at 2.76 Å (O–H···Br 151°)", "Br": "4 H (2 at 2.41 and 2 at 2.43 Å)"}, "shortest_distances_of_other_pairs_Å": {"Ca–Al": 3.34, "Ca–Ca": 3.48}, "lowest_mixture_of_other_formulas": [{"formula": "Al(OH)3", "space_group": "P2_12_12_1", "share_of_atoms": 0.318, "formation_energy_eV_per_atom": -1.926, "structure_is_from": "the Materials Project"}, {"formula": "CaBr2·6H2O", "space_group": "P321", "share_of_atoms": 0.318, "formation_energy_eV_per_atom": -1.276, "structure_is_from": "the Materials Project"}, {"formula": "Ca(OH)2", "space_group": "P-3m1", "share_of_atoms": 0.303, "formation_energy_eV_per_atom": -2.052, "structure_is_from": "the Materials Project"}, {"formula": "Ca(OH)Br", "space_group": "P6_3mc", "share_of_atoms": 0.061, "formation_energy_eV_per_atom": -2.211, "structure_is_from": "OQMD"}], "energy_above_that_mixture_meV_per_atom": -11}, "measured": ["Measured on Ca2Al(OH)6Br(H2O)2 (bromoaluminate AFm, R-3): density 2.303 g/cm³ (X-ray diffraction)."], "notes_on_the_results": {"notes": ["Through its 7 O, Ca shares edges with 3 Ca and 3 Al. Through its 6 O, Al shares edges with 6 Ca. That count leaves out Br.", "The strongest bonds, judged by their lengths, form layers and single Br atoms, and the shortest contact between those is H–Br at 2.41 Å. Between atoms other than H it is O–Br at 3.35 Å.", "The formation energy is relative to fcc Ca, fcc Al, O₂ molecules, H₂ molecules and solid Br₂.", "The Al(OH)₃ in the mixture lies 12 meV per atom below a measured form, which is in space group P2_1/c (COD 1200016).", "Another structure of this formula, one from the Materials Project in space group P-1 too, lies 2 meV per atom below the crystal, which counts as a tie, and has nearly the same volume.", "No moments survive from a start with parallel spins.", "The band gap is direct, at Γ."]}, "run_times": {"relaxation_and_ground_state": ["The learned potential PET-MAD, first guess at the structure, which DFT may not use (22 atoms): 15 s on 4 vCPUs (AMD EPYC).", "r²SCAN+rVV10 single point (22 atoms, 48 k-points, spin-polarised): 8 s on 16 vCPUs (AMD EPYC).", "r²SCAN+rVV10 relaxation, 2 runs (22 atoms): 14 s (48 k-points, 9 steps) and 15 s (210 k-points, 2 steps) on 16 vCPUs (AMD EPYC).", "r²SCAN+rVV10 single point with band energies, 2 runs (22 atoms, 48 k-points): 6 s (bands at 22 k-points) and 7 s (bands at 132 k-points) on 16 vCPUs (AMD EPYC).", "Together these used 14 vCPU-minutes."]}}